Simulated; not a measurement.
{"material": "amorphous Zn₀.₈Ga₀.₂O₁.₁ on GaN", "family": "amorphous insulators on GaN and silicon carbide", "design": {"channel": "GaN", "host": "Zn", "guest": "Ga", "share": 0.2, "nitrogen": 0}, "what": "one cell of amorphous Zn₀.₈Ga₀.₂O₁.₁", "formula": "Ga14Zn56O77", "method": "Quenched from the melt with the learned potential PET-MAD, which also gave the vibrations, and relaxed with its cell in r²SCAN (our DFT code). The gap with vibrations is from one snapshot, so its difference from the gap at rest is noisy. A gap is at Γ. It passes over one filled level for every 20 anions, and up to as many empty ones that are spread over fewer than ten atoms. The optical permittivity is from r²SCAN in VASP.", "check_against_measurements": {"summary": "Barriers for holes were compared with 18 photoemission values from three groups, mostly of simple oxides on GaN. A change of insulator within one group's values was 0.63 eV off, against 1.03 eV for predicting no change, but among the metal oxides alone it was hardly better than predicting no change. Barriers for electrons failed the same check (1.6 eV off, no better than no change), and oxynitrides, the interface's own dipole and the other properties are unchecked.", "properties": {"barrier for holes": {"bar": "missed, with an error in a change of 0.63 eV, where 0.5 was allowed and predicting no change gives 1.03", "least_change_taken_as_resolved": "0.65 eV"}}, "failed": {"barrier for electrons": "an error in a change of 1.63 eV, against a bar of 0.50 and 1.60 for predicting no change"}}, "known_limit": "Against 12 measured cases on GaN and SiC, ten of this method's conduction edges were within about 0.8 eV, as often high as low. MgO's was about 3 eV too low, and that of an oxide of Al and Ti 1.5 eV too high. So a change in the barrier for electrons between insulators was no better than predicting none.", "caveats": ["By our own rule, a cell is partly crystallised if its cations' strongest Bragg peak is over half a perfect crystal's. Glassy ones have 0.15 to 0.4 of it, and some lie between.", "The hybrid's gaps of these glasses can miss those of real films by about 2 eV either way. Silica's is 9.9 eV against a measured 8.9 (Afanas'ev and Stesmans, 2000), and MgO's barriers on GaN are 2.3 eV for holes and 0.1 for electrons, against a measured 1.2 and 2.8 (Supardan and colleagues, 2019)."], "quench_ps": 15.6, "partly_crystallised": false, "density_g_cm3": 5.167, "optical_permittivity_zz": 3.938, "gap_ev": {"r2scan": 1.575, "hse06": 2.816, "dielectric_dependent_pbe0": 3.574, "dielectric_dependent_pbe0_with_vibrations": 3.484}, "cations": {"Ga": {"anions_around": 4.071, "median_bond_angstrom": 1.848}, "Zn": {"anions_around": 4.054, "median_bond_angstrom": 1.987}}, "largest_force_left_ev_angstrom": 0.035, "structure_from_learned_potential": {"lattice_angstrom": [[12.357, 0.0, 0.0], [0.0, 12.357, 0.0], [0.0, 0.0, 12.357]], "sites_fractional": [["O", 0.4054, 0.1431, 0.4913], ["O", 0.5056, 0.3594, 0.6336], ["Zn", 0.3198, 0.0926, 0.0487], ["O", 0.8586, 0.6072, 0.104], ["Zn", 0.7098, 0.8875, 0.8558], ["O", 0.1219, 0.4635, 0.5407], ["Zn", 0.76, 0.455, 0.3738], ["Ga", 0.8784, 0.7132, 0.7586], ["Zn", 0.177, 0.7358, 0.9707], ["O", 0.0639, 0.3094, 0.3524], ["Zn", 0.4775, 0.2108, 0.866], ["O", 0.9966, 0.2305, 0.6082], ["Ga", 0.3169, 0.8582, 0.3724], ["O", 0.145, 0.2245, 0.8909], ["Zn", 0.794, 0.193, 0.2586], ["Ga", 0.5473, 0.0016, 0.7224], ["O", 0.6488, 0.5098, 0.7789], ["O", 0.3389, 0.7595, 0.9937], ["O", 0.6369, 0.4775, 0.2423], ["Zn", 0.3643, 0.6502, 0.8191], ["O", 0.8215, 0.6017, 0.3651], ["Zn", 0.3838, 0.8786, 0.8983], ["Zn", 0.561, 0.4381, 0.5114], ["O", 0.6624, 0.3324, 0.4264], ["Zn", 0.1408, 0.45, 0.3801], ["Zn", 0.3164, 0.3208, 0.1883], ["O", 0.0122, 0.6672, 0.4811], ["Ga", 0.9895, 0.3505, 0.2312], ["Ga", 0.3492, 0.7213, 0.1352], ["O", 0.017, 0.7134, 0.9871], ["Zn", 0.7492, 0.2029, 0.9097], ["O", 0.109, 0.0914, 0.4772], ["Ga", 0.3347, 0.8487, 0.6334], ["O", 0.8266, 0.6226, 0.8648], ["O", 0.2897, 0.0032, 0.3808], ["O", 0.0109, 0.2694, 0.1036], ["Zn", 0.8286, 0.948, 0.6736], ["Zn", 0.7259, 0.3682, 0.1473], ["Zn", 0.0024, 0.9181, 0.8715], ["O", 0.6718, 0.0815, 0.4914], ["Zn", 0.6708, 0.81, 0.0842], ["O", 0.067, 0.9641, 0.2197], ["Zn", 0.5044, 0.2129, 0.1406], ["O", 0.3808, 0.7894, 0.4922], ["O", 0.4407, 0.3634, 0.0853], ["O", 0.8714, 0.8573, 0.8019], ["O", 0.9805, 0.0338, 0.9825], ["O", 0.5216, 0.9529, 0.8629], ["Zn", 0.9123, 0.7515, 0.3989], ["O", 0.4892, 0.9337, 0.6023], ["Zn", 0.1562, 0.2934, 0.0311], ["O", 0.0564, 0.0342, 0.7635], ["Zn", 0.5083, 0.5005, 0.1063], ["Zn", 0.7436, 0.6558, 0.4968], ["O", 0.6329, 0.5347, 0.0178], ["Ga", 0.5703, 0.0222, 0.9863], ["Zn", 0.4811, 0.4679, 0.7458], ["Zn", 0.9928, 0.5537, 0.5948], ["O", 0.4777, 0.5372, 0.4168], ["O", 0.6911, 0.9669, 0.7259], ["Zn", 0.3844, 0.6249, 0.5156], ["Zn", 0.7111, 0.5935, 0.143], ["O", 0.6575, 0.7734, 0.9368], ["O", 0.891, 0.2405, 0.8462], ["O", 0.3687, 0.3153, 0.8387], ["O", 0.6219, 0.2799, 0.856], ["Zn", 0.3718, 0.1355, 0.3344], ["O", 0.6511, 0.2357, 0.2013], ["O", 0.567, 0.9285, 0.1017], ["Zn", 0.5249, 0.0456, 0.4777], ["Zn", 0.5676, 0.3325, 0.3046], ["O", 0.429, 0.2732, 0.2887], ["Ga", 0.2354, 0.2778, 0.789], ["O", 0.9702, 0.7536, 0.2476], ["O", 0.2042, 0.6299, 0.8402], ["O", 0.2146, 0.4435, 0.0153], ["Ga", 0.927, 0.5916, 0.9688], ["O", 0.7143, 0.0533, 0.9524], ["O", 0.3753, 0.5641, 0.6575], ["Zn", 0.0301, 0.0668, 0.6155], ["Zn", 0.2066, 0.992, 0.801], ["Zn", 0.5656, 0.6238, 0.3132], ["Zn", 0.2388, 0.5019, 0.6424], ["Ga", 0.1384, 0.73, 0.7465], ["O", 0.2505, 0.2286, 0.6456], ["O", 0.2388, 0.2003, 0.1239], ["Zn", 0.9985, 0.2091, 0.4474], ["O", 0.2489, 0.4416, 0.2594], ["O", 0.3775, 0.7927, 0.7629], ["O", 0.7534, 0.2578, 0.6331], ["O", 0.2641, 0.976, 0.6534], ["Ga", 0.7557, 0.5239, 0.6743], ["Zn", 0.9267, 0.3353, 0.9744], ["O", 0.9156, 0.9749, 0.5604], ["O", 0.9989, 0.4677, 0.9462], ["O", 0.842, 0.3587, 0.2603], ["Zn", 0.1714, 0.5277, 0.1443], ["O", 0.8156, 0.876, 0.1115], ["O", 0.6461, 0.7211, 0.2118], ["O", 0.4308, 0.609, 0.1932], ["O", 0.548, 0.9316, 0.3543], ["Zn", 0.3629, 0.4221, 0.9583], ["Zn", 0.9052, 0.9334, 0.241], ["Zn", 0.9194, 0.7667, 0.0928], ["O", 0.8205, 0.8799, 0.3663], ["Zn", 0.678, 0.8319, 0.3216], ["O", 0.2943, 0.0044, 0.9273], ["Zn", 0.6193, 0.2639, 0.7005], ["Zn", 0.8102, 0.0127, 0.4535], ["Zn", 0.1367, 0.4923, 0.8795], ["O", 0.4823, 0.1396, 0.0021], ["O", 0.1683, 0.4087, 0.7488], ["Zn", 0.6631, 0.4168, 0.9164], ["Zn", 0.929, 0.595, 0.2496], ["Zn", 0.354, 0.534, 0.3166], ["Zn", 0.4087, 0.2347, 0.618], ["O", 0.623, 0.7283, 0.4338], ["O", 0.8486, 0.1694, 0.4088], ["O", 0.3768, 0.8328, 0.2363], ["Zn", 0.1182, 0.3216, 0.6096], ["Zn", 0.028, 0.1001, 0.125], ["Zn", 0.2595, 0.0827, 0.5401], ["Zn", 0.5394, 0.8287, 0.5043], ["O", 0.7844, 0.6758, 0.6484], ["O", 0.6956, 0.5109, 0.5364], ["Zn", 0.1173, 0.7985, 0.2262], ["O", 0.1718, 0.8184, 0.3768], ["Zn", 0.8337, 0.019, 0.045], ["O", 0.0106, 0.6636, 0.7154], ["Ga", 0.7318, 0.2179, 0.4944], ["O", 0.4146, 0.0734, 0.1934], ["O", 0.876, 0.084, 0.1861], ["Zn", 0.8891, 0.3046, 0.698], ["O", 0.042, 0.4935, 0.233], ["Ga", 0.4808, 0.9459, 0.2205], ["O", 0.1386, 0.8422, 0.8447], ["Zn", 0.1303, 0.0035, 0.3541], ["O", 0.5054, 0.1448, 0.7184], ["Ga", 0.1545, 0.7052, 0.4766], ["O", 0.8892, 0.4599, 0.6662], ["O", 0.4407, 0.533, 0.8808], ["O", 0.2001, 0.6887, 0.1465], ["Zn", 0.6623, 0.6303, 0.8884], ["O", 0.7734, 0.3394, 0.0057], ["O", 0.2067, 0.7473, 0.6139], ["O", 0.2511, 0.6029, 0.4251], ["Zn", 0.0132, 0.1443, 0.8648]]}, "structure_after_r2scan": {"lattice_angstrom": [[12.646, 0.065, 0.067], [0.065, 12.271, -0.055], [0.067, -0.055, 12.157]], "sites_fractional": [["O", 0.4081, 0.1453, 0.4902], ["O", 0.5063, 0.3625, 0.6366], ["Zn", 0.3262, 0.0934, 0.0525], ["O", 0.8554, 0.6048, 0.1053], ["Zn", 0.7152, 0.8919, 0.8553], ["O", 0.1275, 0.4652, 0.5447], ["Zn", 0.7607, 0.457, 0.3783], ["Ga", 0.8807, 0.7123, 0.7582], ["Zn", 0.173, 0.7326, 0.9734], ["O", 0.0611, 0.3129, 0.3574], ["Zn", 0.4801, 0.2105, 0.8647], ["O", 0.9989, 0.2302, 0.6133], ["Ga", 0.3137, 0.8605, 0.372], ["O", 0.1421, 0.2165, 0.8912], ["Zn", 0.7907, 0.1945, 0.2617], ["Ga", 0.5517, 0.0011, 0.7195], ["O", 0.6493, 0.5117, 0.7767], ["O", 0.3406, 0.755, 0.9867], ["O", 0.649, 0.4805, 0.2531], ["Zn", 0.3597, 0.6526, 0.8336], ["O", 0.8277, 0.605, 0.3714], ["Zn", 0.3851, 0.8815, 0.8953], ["Zn", 0.562, 0.4406, 0.5121], ["O", 0.6601, 0.3307, 0.4286], ["Zn", 0.1449, 0.4488, 0.3829], ["Zn", 0.325, 0.3288, 0.1855], ["O", 0.0177, 0.6674, 0.4794], ["Ga", 0.9887, 0.3512, 0.2344], ["Ga", 0.3469, 0.7229, 0.1323], ["O", 0.0153, 0.7055, 0.9876], ["Zn", 0.748, 0.2033, 0.9096], ["O", 0.1096, 0.0937, 0.4777], ["Ga", 0.3327, 0.8486, 0.6346], ["O", 0.8299, 0.6186, 0.8633], ["O", 0.2873, 0.0067, 0.3815], ["O", 0.0111, 0.2637, 0.1066], ["Zn", 0.8299, 0.9479, 0.6723], ["Zn", 0.7281, 0.3709, 0.15], ["Zn", 0.0017, 0.9155, 0.8713], ["O", 0.6733, 0.0823, 0.4918], ["Zn", 0.672, 0.8089, 0.0834], ["O", 0.0621, 0.9656, 0.2208], ["Zn", 0.5083, 0.2213, 0.1375], ["O", 0.378, 0.7904, 0.4912], ["O", 0.4433, 0.3705, 0.0794], ["O", 0.8722, 0.8575, 0.8026], ["O", 0.9736, 0.0322, 0.9821], ["O", 0.5205, 0.955, 0.8612], ["Zn", 0.9137, 0.7502, 0.4027], ["O", 0.4889, 0.9355, 0.6011], ["Zn", 0.1544, 0.2866, 0.0348], ["O", 0.0581, 0.0289, 0.7633], ["Zn", 0.4912, 0.5205, 0.0609], ["Zn", 0.7399, 0.6607, 0.4975], ["O", 0.635, 0.5401, 0.0142], ["Ga", 0.5714, 0.0218, 0.9858], ["Zn", 0.4855, 0.4768, 0.749], ["Zn", 0.995, 0.5526, 0.5924], ["O", 0.4756, 0.5368, 0.4151], ["O", 0.6928, 0.966, 0.7212], ["Zn", 0.3809, 0.6233, 0.518], ["Zn", 0.7098, 0.5901, 0.144], ["O", 0.6599, 0.777, 0.9325], ["O", 0.8888, 0.2363, 0.847], ["O", 0.3632, 0.3038, 0.8363], ["O", 0.6215, 0.2805, 0.8591], ["Zn", 0.3757, 0.139, 0.3335], ["O", 0.6529, 0.2381, 0.199], ["O", 0.57, 0.9286, 0.1024], ["Zn", 0.5286, 0.0497, 0.4789], ["Zn", 0.5696, 0.3391, 0.3037], ["O", 0.4355, 0.2773, 0.2854], ["Ga", 0.2324, 0.2679, 0.7881], ["O", 0.9705, 0.7555, 0.2467], ["O", 0.2021, 0.6249, 0.8388], ["O", 0.2094, 0.4395, 0.0158], ["Ga", 0.9258, 0.5857, 0.9697], ["O", 0.7128, 0.0521, 0.9508], ["O", 0.3748, 0.5619, 0.6623], ["Zn", 0.0329, 0.0626, 0.6141], ["Zn", 0.2045, 0.9912, 0.8061], ["Zn", 0.5647, 0.6204, 0.3107], ["Zn", 0.2408, 0.5004, 0.6525], ["Ga", 0.1367, 0.728, 0.7474], ["O", 0.252, 0.2276, 0.6401], ["O", 0.2491, 0.2074, 0.1252], ["Zn", 0.996, 0.2086, 0.4499], ["O", 0.2486, 0.4448, 0.2602], ["O", 0.3789, 0.79, 0.7619], ["O", 0.7539, 0.2624, 0.6371], ["O", 0.2644, 0.9775, 0.6557], ["Ga", 0.7576, 0.5237, 0.6716], ["Zn", 0.9261, 0.329, 0.9774], ["O", 0.9178, 0.9744, 0.5584], ["O", 0.9966, 0.4607, 0.945], ["O", 0.8439, 0.3583, 0.2626], ["Zn", 0.1697, 0.5288, 0.1456], ["O", 0.8141, 0.8734, 0.1105], ["O", 0.6437, 0.7206, 0.2107], ["O", 0.4283, 0.6084, 0.1834], ["O", 0.5498, 0.9315, 0.3546], ["Zn", 0.3508, 0.4082, 0.9557], ["Zn", 0.902, 0.9301, 0.2428], ["Zn", 0.9167, 0.764, 0.0917], ["O", 0.8179, 0.8759, 0.3698], ["Zn", 0.6793, 0.8297, 0.3229], ["O", 0.2942, 0.0044, 0.9306], ["Zn", 0.619, 0.2665, 0.7], ["Zn", 0.8103, 0.0129, 0.4547], ["Zn", 0.1321, 0.4892, 0.8818], ["O", 0.4849, 0.1403, 0.003], ["O", 0.1692, 0.4024, 0.7519], ["Zn", 0.6665, 0.4176, 0.9162], ["Zn", 0.9285, 0.5947, 0.2499], ["Zn", 0.3563, 0.5359, 0.312], ["Zn", 0.4099, 0.2388, 0.6192], ["O", 0.6195, 0.7259, 0.4335], ["O", 0.8491, 0.1704, 0.4125], ["O", 0.3769, 0.8334, 0.2351], ["Zn", 0.1173, 0.3215, 0.6102], ["Zn", 0.0174, 0.0962, 0.1271], ["Zn", 0.2612, 0.0849, 0.54], ["Zn", 0.5322, 0.8296, 0.4975], ["O", 0.7861, 0.6768, 0.6492], ["O", 0.6954, 0.5123, 0.5343], ["Zn", 0.1135, 0.8005, 0.2252], ["O", 0.1723, 0.8204, 0.3752], ["Zn", 0.8289, 0.0178, 0.0451], ["O", 0.0116, 0.6636, 0.7156], ["Ga", 0.7315, 0.219, 0.4969], ["O", 0.4154, 0.0714, 0.1939], ["O", 0.8693, 0.081, 0.1888], ["Zn", 0.8892, 0.3051, 0.6988], ["O", 0.0411, 0.4936, 0.2292], ["Ga", 0.4817, 0.9438, 0.2212], ["O", 0.1375, 0.8396, 0.8504], ["Zn", 0.1313, 0.0041, 0.3534], ["O", 0.5111, 0.1464, 0.7146], ["Ga", 0.1561, 0.7057, 0.4758], ["O", 0.8892, 0.4604, 0.6609], ["O", 0.4355, 0.5295, 0.8936], ["O", 0.1994, 0.6925, 0.1413], ["Zn", 0.6722, 0.6335, 0.885], ["O", 0.7755, 0.3426, 0.0056], ["O", 0.2056, 0.7493, 0.6149], ["O", 0.254, 0.6047, 0.4237], ["Zn", 0.0102, 0.1421, 0.8627]]}, "run_times": ["r²SCAN and HSE06 on the channel's crystal in our DFT code (4 atoms): 11 s on 16 vCPUs (Intel Xeon).", "melt, quench and vibrations of the glass with PET-MAD, 6 runs (147 atoms): 1,848 to 3,832 s each on 4 vCPUs (AMD EPYC, Intel Xeon).", "r²SCAN relaxation of the glass in our DFT code, 6 runs (147 atoms): 253 to 1,046 s each on 16 vCPUs (Intel Xeon).", "levels of the glass in our DFT code, once with HSE06 and twice with dielectric-dependent PBE0, 6 runs (147 atoms): 1,104 to 1,417 s each on 16 vCPUs (Intel Xeon).", "melt and quench of the insulator on the channel with PET-MAD, 10 runs (324 atoms): 1,195 to 1,860 s each on 16 vCPUs (AMD EPYC, Intel Xeon).", "r²SCAN relaxation of the stack in our DFT code, 10 runs (414 atoms): 522 to 1,761 s each on 16 vCPUs (Intel Xeon)."]}